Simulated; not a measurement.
{"formula": "Au5Sb3", "space_group": "P4/mmm", "property": "optical response and colour of a metal", "method": {"name": "r²SCAN", "program": "dft", "known_error": "In our tests on 21 metals, its reflectance near 633 nm missed the measured one by 4 percentage points in the median, but by 19 to 28 in copper, TiN and AuAl₂, and in an earlier test by 38 in VN."}, "notes": ["The spectrum is that of independent particles, without local fields or spin–orbit coupling. The free electrons' damping isn't calculated, but taken as 0.1 eV. The transitions between bands are smeared by 0.1 eV, and their lifetimes, which would smooth peaks and dips, are left out.", "A reflectance is a flat surface's at normal incidence, and the colour is that of its mirror reflection in daylight. They and ε are means over polarisations. The film is free-standing and has that mean ε, and the sunlight is AM1.5G. The sphere is far smaller than the wavelength, and a value for a range is a mean over photon energy.", "r²SCAN puts the filled d bands of Au too high, so any transitions from them begin too low, in a true metal by some tenths of an eV.", "The lowest plasmon is taken as the first energy at which ε₁ rises through zero with an ε₂ under 2, or under 5 if that zero is sharp. The strongest peak of energy loss can lie far higher. Over 8 eV ε₁ often grazes zero, so the plasmon can be many eV wide, and another zero could have counted. Its energy hasn't been tested against measurement."], "values": {"unscreened_plasma_energy_of_free_electrons_eV": 6.61, "polarisation_of_plasmon_and_onset": "none, as they are those of the mean ε", "lowest_plasmon_eV": 9.28, "interband_onset_eV": null, "reflectance_percent": {"450 nm": 74, "550 nm": 77, "633 nm": 80, "650 nm": 80}, "permittivity_at_633_nm": {"ε1": -25, "ε2": 20}, "interband_ε2": {"0.5 eV": 135, "0.75 eV": 99, "1 eV": 71, "1.25 eV": 54, "1.5 eV": 33, "2 eV": 19, "3 eV": 9.6, "5 eV": 4.1}, "plasmonic_quality_−ε1/ε2_at_633_nm": 1.2, "colour_CIELAB": {"L*": 90, "a*": 0, "b*": 3, "C*": 3}, "sunlight_absorbed_by_an_opaque_piece_percent": 20, "daylight_through_a_10_nm_film_percent": 19, "width_of_hyperbolic_range_eV": 0.0, "absorption_of_a_small_sphere_in_water_um2_per_um3": {"400 to 700 nm": 11, "700 to 1350 nm": 1.9}, "mean_interband_ε2_from_800_to_2500_nm": 74}, "structure": {"cell": {"a": 7.731, "c": 2.961}, "sites": [["Au", "1a", 0, 0, 0], ["Au", "4k", 0.2347, 0.2347, 0.5], ["Sb", "1d", 0.5, 0.5, 0.5], ["Sb", "2e", 0, 0.5, 0.5]], "relaxed_in": "r²SCAN", "starting_structure": "a calculated one from the Alexandria database"}, "ground_state": {"method": "r²SCAN", "program": "dft", "energy_above_hull_meV_per_atom": 87, "magnetic_order": "none"}, "notes_on_the_results": {"notes": ["With the transitions between bands, the lowest plasmon lies at 9.28 eV, where the mean ε₁ rises through zero and ε₂, with the free electrons' part, is 1.7.", "The mean ε₂ of the transitions between bands is already over 1 at 0.3 eV, the lowest energy that is looked at, so no onset is given. A clear window, in which it stays under 1 just above the plasmon, is looked for only where the plasmon lies under 5 eV.", "At 633 nm, depending on the polarisation, it reflects 81% across c and 77% along c, a contrast of 4 points.", "The absorption of a small sphere of it in water has no strong, clear peak between 0.5 and 5 eV, but rises to 133 μm² per μm³ by 5 eV. The sphere's plasmon needs ε₁ near −3.5 and a small ε₂.", "The remaining notes are on the crystal's structure and ground state.", "The crystal's relaxation began in space group Pmm2 with 8 atoms in the primitive cell, and ended within 0.03 Å of the higher symmetry of space group P4/mmm."]}, "run_times": {"this_property": ["r²SCAN single point with independent-particle optics (8 atoms, 324 k-points, 123 bands, k·p interpolation between the k-points): 75 s on 4 vCPUs (AMD EPYC)."]}}